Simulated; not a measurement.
{"formula": "Cs2La4Cu4S9", "space_group": "C2/m", "property": "Bader charges", "method": {"name": "r²SCAN+rVV10, with Bader's analysis of the density", "program": "our DFT code", "known_error": "In our tests on over 100 crystals, our DFT code's and VASP's mean charges of an element differed by 0.01 e in the median, and by about 0.3 e at most, in perchlorates, where our DFT code's match a calculation with all the electrons."}, "notes": ["Sites are numbered by element in the order of the structure's list, and are given only where an element's atoms differ by 0.05 e or more.", "A Bader charge is not an oxidation state: in a salt it's usually smaller, and in an alloy it also counts how the atoms share the space.", "Our own script averages the atoms' charges, and gives any maximum of the density on a bond between two like atoms of a non-metal or metalloid to those atoms.", "The remaining notes are on the crystal's structure and ground state.", "r²SCAN+rVV10 puts Cu's and Ag's filled d levels too high, so such a compound's gap is typically 0.6 to 1.1 eV too narrow, and can close."], "structure": {"cell": {"a": 14.321, "b": 4.096, "c": 16.899, "beta": 107.01}, "sites": [["Cs", "4i", 0.0297, 0, 0.7617], ["La", "4i", 0.2279, 0, 0.6018], ["La", "4i", 0.3475, 0, 0.9478], ["Cu", "4i", 0.2277, 0, 0.2082], ["Cu", "4i", 0.4287, 0, 0.5359], ["S", "2a", 0, 0, 0], ["S", "4i", 0.1385, 0, 0.4282], ["S", "4i", 0.2961, 0, 0.1], ["S", "4i", 0.3345, 0, 0.7758], ["S", "4i", 0.4048, 0, 0.3887]], "relaxed_in": "r²SCAN+rVV10", "starting_structure": "a calculated one from the Open Quantum Materials Database"}, "values": {"mean_charges_e": {"Cs": 0.8, "La": 1.86, "Cu": 0.44, "S": -1.2}, "charges_of_unlike_sites_e": {"Cu1": 0.4, "Cu2": 0.47, "S1": -1.34, "S2": -1.19, "S3": -1.23, "S4": -1.14, "S5": -1.16}, "mean_basin_volumes_Å3": {"Cs": 35.0, "La": 20.8, "Cu": 15.0, "S": 29.0}}, "ground_state": {"method": "r²SCAN+rVV10", "program": "our DFT code", "energy_above_hull_meV_per_atom": 32, "magnetic_order": "none"}, "run_times": {"this_property": ["Our DFT code, r²SCAN+rVV10 single point with Bader charges (19 atoms, 90 k-points): 33 s on 16 vCPUs (Intel Xeon)."]}}